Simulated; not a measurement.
{"formula": "ErNiSb", "space_group": "F-43m", "property": "Seebeck coefficient against doping and temperature", "of": {"carriers": "electrons"}, "method": {"name": "Boltzmann equation at a constant relaxation time, on HSE06's bands without spin–orbit coupling, as our own script fitted them to its levels and r²SCAN's", "program": "Our DFT code and BoltzTraP2 26.3.1", "known_error": "In our tests on 16 doped crystals with gaps under 1 eV in r²SCAN, it missed 66 measured coefficients by 20 μV/K in the median, and nine in ten by under 70. Those tests were with spin–orbit coupling."}, "notes": ["BoltzTraP2 interpolated the bands from 187 k-points that symmetry leaves distinct, and misses further points near the edges by about 2 meV.", "In an intermetallic compound of a transition metal, HSE06 can make the gap far too wide.", "The undoped values hang on the gap, and the coefficient above all on the assumption that electrons and holes have the same relaxation time. At 300 K they hold only for a perfect crystal, since a real one's defects can outnumber so few carriers.", "Each mass is that of one parabolic band with as many electrons and the same conductivity or Seebeck coefficient. Those are of the electrons alone, and count the undoped crystal's own among them.", "While one sign of carrier conducts, the coefficient depends on how the relaxation time changes with energy, and not on its length. The second set of values has scattering in proportion to the density of states, which in doped crystals missed measurements by more, nearly always falling short, and sometimes had the wrong sign.", "The highest power factor is sought among the dopings of 10¹⁷ to 10²¹ per cm³ that give the coefficient the carriers' own sign, and leave the Fermi level within 0.5 eV of the gap.", "Doping only moves the Fermi level in the static crystal's bands, which is crude at 10²¹ per cm³. Phonon drag and polarons are left out, and whether the crystal can be so doped or so heated isn't calculated.", "The remaining notes are on the crystal's structure and ground state.", "Er is calculated as trivalent, with its 4f electrons held in the core, so their moment and levels are left out. Its PAW file is pslibrary's, regenerated with an added f projector that was set by agreement with VASP.", "The ground state's values with spin–orbit coupling are our DFT code's without it, plus the changes that VASP finds in r²SCAN, since our DFT code can't add it with our PAW files that hold 4f electrons in the core."], "caution": "Some of these results are doubtful; see the notes after them.", "structure": {"cell": {"a": 6.268}, "sites": [["Er", "4a", 0, 0, 0], ["Ni", "4c", 0.25, 0.25, 0.25], ["Sb", "4b", 0.5, 0.5, 0.5]], "relaxed_in": "r²SCAN", "starting_structure": "a measured one from the Crystallography Open Database"}, "values": {"net_doping_per_cm3": [1e+18, 1e+19, 1e+20, 1e+21], "seebeck_coefficient_microvolt_per_K": {"300 K": [-579, -381, -189, -48], "600 K": [-40, -410, -262, -90], "900 K": [40, -97, -290, -124]}, "seebeck_coefficient_with_scattering_by_density_of_states_microvolt_per_K": {"300 K": [-547, -352, -164, -36], "600 K": [264, -268, -234, -70], "900 K": [211, 142, -224, -99]}, "conductivity_over_relaxation_time_1e18_per_ohm_m_s": {"300 K": [0.057, 0.57, 5.7, 57], "600 K": [0.25, 0.61, 5.7, 57], "900 K": [1.6, 1.6, 5.9, 56]}, "undoped_seebeck_coefficient_microvolt_per_K": {"300 K": 228, "600 K": 101, "900 K": 56}, "undoped_seebeck_coefficient_with_scattering_by_density_of_states_microvolt_per_K": {"300 K": 624, "600 K": 322, "900 K": 216}, "undoped_conductivity_over_relaxation_time_1e18_per_ohm_m_s": {"300 K": 0.0017, "600 K": 0.26, "900 K": 1.7}, "undoped_carriers_of_each_sign_per_cm3": {"300 K": 1e+16, "600 K": 1.6e+18, "900 K": 1.1e+19}, "fermi_level_above_the_conduction_band_bottom_eV": {"300 K": [-0.11, -0.05, 0.02, 0.2], "600 K": [-0.23, -0.15, -0.03, 0.19], "900 K": [-0.26, -0.23, -0.09, 0.17]}, "conductivity_mass_in_electron_masses": {"300 K": [0.5, 0.5, 0.49, 0.49], "600 K": [0.49, 0.49, 0.49, 0.5], "900 K": [0.49, 0.49, 0.5, 0.5]}, "seebeck_mass_in_electron_masses": {"300 K": [1.9, 1.9, 1.9, 1.6], "600 K": [1.8, 1.8, 1.7, 1.6], "900 K": [1.7, 1.7, 1.7, 1.6]}, "highest_power_factor_over_relaxation_time_1e10_W_per_m_K2_s": {"300 K": 21, "600 K": 53, "900 K": 89}, "doping_at_that_power_factor_per_cm3": {"300 K": 2e+20, "600 K": 4e+20, "900 K": 7e+20}, "seebeck_coefficient_at_that_power_factor_microvolt_per_K": {"300 K": -145, "600 K": -146, "900 K": -149}, "gap_of_these_bands_eV": 0.42}, "ground_state": {"method": "r²SCAN", "program": "our DFT code", "energy_above_hull_meV_per_atom": 0, "magnetic_order_without_4f_moments": "none"}, "notes_on_the_results": {"notes": ["The bands are r²SCAN's, corrected by a fit to HSE06's own levels at 58 k-points. Near the edges the fit misses a point that is left out of it by about 1 meV, on average.", "The bands have a gap of 0.42 eV, against a gap of 0.38 eV in r²SCAN. The 4f electrons of Er are held in the core. That leaves out their moments, which would scatter the carriers, and their levels, which may lie in the gap and trap them.", "Within 0.3 eV of their bottom, the conduction bands have minima at X (3 valleys). Valleys with a barrier of under 15 meV between them count as one.", "These bands leave out spin–orbit coupling, which our DFT code can't give with the PAW files that we made to hold 4f in the core. It would change the coefficient wherever it splits or moves a band's edge. In VASP's r²SCAN, the bands have a gap of 0.37 eV with it, and a gap of 0.39 eV without.", "The undoped crystal's own electrons and holes change the coefficient by 10 μV/K or more up to 10¹⁹ per cm³ at 600 K and up to 10²⁰ at 900 K, and the second set's often at heavier doping and lower temperature too. Those values, of which some even have their sign reversed, hang on the gap, and on giving electrons and holes the same relaxation time.", "The remaining notes are on the crystal's structure and ground state.", "Without spin–orbit coupling, a narrow gap in r²SCAN of a compound of Sb, Te, Hg or Tl can be too wide as well as too narrow."]}, "run_times": {"this_property": ["Our DFT code, r²SCAN single point with band energies, 6 runs (3 atoms, 7×7×7 k-mesh): from 5 s (bands at 35 k-points) to 7 s (bands at 97 k-points) on 4 vCPUs (AMD EPYC), summing to 35 s.", "Gaussian-process model of a hybrid's correction to the bands, 3 runs: 1 to 2 s each on 4 vCPUs (AMD EPYC), summing to 4 s.", "Our DFT code, HSE06 single point with band energies, 2 runs (3 atoms, 5×5×5 k-mesh, light settings): 65 s (bands at 20 k-points) and 85 s (bands at 28 k-points) on 16 vCPUs (AMD EPYC).", "BoltzTraP2, band interpolation and Boltzmann transport (3 atoms, 4 bands, 187 irreducible k-points): 16 s on 4 vCPUs (AMD EPYC).", "BoltzTraP2, band interpolation and search for valleys (3 atoms, 4 bands, 187 irreducible k-points): 19 s on 4 vCPUs (AMD EPYC).", "Together these used 45 vCPU-minutes."]}}